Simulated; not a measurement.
{"formula": "BaLa2PtO5", "space_group": "P4/mbm", "property": "lattice thermal conductivity", "of": {"temperature_K": 600}, "method": {"name": "the phonons' Boltzmann equation with three-phonon, four-phonon and isotope scattering, and wave-like tunnelling between branches, on forces from r²SCAN", "program": "The DFT code, phono3py 4.13 and FourPhonon 1.3, with our own scripts for the force constants", "known_error": "In our test of r²SCAN near 300 K on 7 crystals with such strongly damped phonons, it was typically a factor of 1.4 from the measured value, and mostly too low."}, "notes": ["The conductivity is a mean over directions, for the perfect lattice as it is at 0 K, whether or not that survives to this temperature.", "The force constants were fitted to the forces in 66 randomly displaced supercells, with Born charges found by perturbation theory with r²SCAN.", "The strongest bonds set the cubic forces' share, which says little of a loosely held atom.", "The carriers' medians are weighted by the heat that each mode carries, and that of the free path needn't be the product of the other two. These medians follow whichever modes still carry the heat, so more scattering can raise them.", "Branches are counted from the lowest at each wavevector.", "The phonons' mesh has 441 wavevectors, and a listed mode's share of the heat is that of all its equivalent wavevectors together. The modes nearest Γ also stand for the longer waves that the mesh misses, so their shares, and those of the lowest frequencies, depend on the mesh. The four-phonon rates are sampled at random, so the lifetime and share of a mode that is scattered mostly that way can be far off.", "Tunnelling between branches is in the conductivity, and is left out of the shares of the heat and of the medians.", "The grains' walls are taken to scatter every phonon. The values by axis within one grain have the bulk crystal's tunnelling.", "Wavevectors q are in the reciprocal axes of the conventional cell.", "The values leave out spin–orbit coupling.", "The remaining notes are on the crystal's structure and ground state.", "In our tests on compounds of Rh, Ir, Pd, Pt or Au with oxygen or a halogen, the gap in r²SCAN was typically 30 to 50% narrower than HSE06's, which may itself be too wide.", "With spin–orbit coupling a gap in r²SCAN is usually too narrow, so it needn't be nearer the real one than the gap without."], "caution": "Some of these results are doubtful; see the notes after them.", "values": {"conductivity_W_per_m_K": 1.6, "conductivity_by_axis_W_per_m_K": {"a": 1.5, "b": 1.5, "c": 1.7}, "isotopically_pure_conductivity_W_per_m_K": 1.6, "conductivity_in_100_nm_grains_W_per_m_K": 1.5, "conductivity_by_axis_within_one_100_nm_grain_W_per_m_K": {"a": 1.4, "b": 1.4, "c": 1.6}, "frequency_below_which_heat_is_carried_in_100_nm_grains_cm-1": {"50%": 85, "90%": 395}, "percent_of_heat_by_the_lowest_three_branches_in_100_nm_grains": 47, "lattice_thermal_diffusivity_mm2_per_s": 0.63, "isochoric_heat_capacity_MJ_per_m3_K": 2.51, "heat_carriers": {"median_free_path_nm": 2.4, "median_speed_km_per_s": 2.2, "median_lifetime_ps": 1.6, "percent_of_heat_capacity_that_carries_half_the_heat": 2.1}, "frequency_below_which_heat_is_carried_cm-1": {"50%": 61, "90%": 365}, "percent_of_heat_by_frequency_cm-1": {"0 to 100": 58, "100 to 200": 19, "200 to 300": 9, "300 to 400": 5, "400 to 500": 0, "500 to 600": 3, "over 600": 5}, "percent_of_heat_by_branch": {"1": 14, "2": 20, "3": 18, "4": 1, "5": 1, "6": 0, "7 to 54": 46}, "modes_that_carry_the_most_heat": [{"branch": 3, "at": "q = (1/7, 0, 1/9)", "equivalent_wavevectors": 8, "frequency_cm-1": 43, "speed_km_per_s": 4.4, "lifetime_ps": 5.1, "percent_of_heat": 4.1}, {"branch": 2, "at": "q = (1/7, 0, 0)", "equivalent_wavevectors": 4, "frequency_cm-1": 19, "speed_km_per_s": 2.7, "lifetime_ps": 21, "percent_of_heat": 3.9}, {"branch": 3, "at": "q = (0, 0, 1/9)", "equivalent_wavevectors": 2, "frequency_cm-1": 32, "speed_km_per_s": 5.0, "lifetime_ps": 14, "percent_of_heat": 3.8}, {"branch": 3, "at": "q = (1/7, 0, 0)", "equivalent_wavevectors": 4, "frequency_cm-1": 33, "speed_km_per_s": 4.5, "lifetime_ps": 7.1, "percent_of_heat": 3.7}, {"branch": 2, "at": "q = (1/7, 0, 1/9)", "equivalent_wavevectors": 8, "frequency_cm-1": 25, "speed_km_per_s": 2.6, "lifetime_ps": 12, "percent_of_heat": 3.4}, {"branch": 1, "at": "q = (1/7, 0, 1/9)", "equivalent_wavevectors": 8, "frequency_cm-1": 23, "speed_km_per_s": 2.4, "lifetime_ps": 8.2, "percent_of_heat": 2.0}, {"branch": 3, "at": "q = (1/7, 1/7, 1/9)", "equivalent_wavevectors": 8, "frequency_cm-1": 53, "speed_km_per_s": 3.9, "lifetime_ps": 3.3, "percent_of_heat": 1.9}, {"branch": 2, "at": "q = (1/7, 1/7, 1/9)", "equivalent_wavevectors": 8, "frequency_cm-1": 31, "speed_km_per_s": 2.5, "lifetime_ps": 7.4, "percent_of_heat": 1.8}], "heat_capacity_weighted_anharmonic_linewidth_percent_of_frequency": 7.0, "cubic_forces_at_classical_thermal_displacements_percent_of_harmonic": 23, "four_phonon_percent_of_heat_carrying_phonons_scattering": 19, "tunnelling_percent_of_conductivity": 37}, "structure": {"cell": {"a": 6.908, "c": 5.945}, "sites": [["Ba", "2a", 0, 0, 0], ["La", "4h", 0.1753, 0.6753, 0.5], ["Pt", "2d", 0, 0.5, 0], ["O", "2b", 0, 0, 0.5], ["O", "8k", 0.3586, 0.8586, 0.2464]], "relaxed_in": "r²SCAN", "starting_structure": "a measured one from the Crystallography Open Database"}, "ground_state": {"method": "r²SCAN", "program": "dft", "energy_above_hull_meV_per_atom": 0, "magnetic_order": "none"}, "notes_on_the_results": {"notes": ["The conductivity would be 17% higher without four-phonon scattering, and unchanged in the relaxation-time approximation.", "Our own correction for the longest sound waves, which phono3py's mesh samples poorly, gives 7% of the conductivity.", "Tunnelling isn't calculated again for the mean values without four-phonon scattering, with one isotope of each element and in grains, but is held at 0.59 W/(m K).", "By the fitted force constants, the lowest optical mode at Γ is 73 cm⁻¹, moving the atoms mostly perpendicular to c, with 100% of its kinetic energy on La; and the lowest mode of the waves that double the cell, at Z, is 52 cm⁻¹, with 66% of its kinetic energy on Ba and 23% on La.", "At 600 K its phonons are strongly damped. Heat then also shifts their frequencies, which is left out, and can change the value by a third or more.", "A separate calculation of its harmonic spectrum, by frozen waves, found no imaginary mode at its own wavevectors."]}, "run_times": {"this_property": ["Drawing of randomly displaced supercells: 2 s on 4 vCPUs (AMD EPYC).", "r²SCAN single point, 64 runs: from 12 s (72 atoms, 4 k-points) to 43 s (90 atoms, 2×2×2 k-mesh) on 16 vCPUs (AMD EPYC), summing to 20 min.", "r²SCAN single point, 6 runs (54 atoms, 4 k-points): 22 to 25 s each on 4 vCPUs (AMD EPYC), summing to 2.4 min.", "r²SCAN DFPT permittivity and Born charges with their ground state (18 atoms, 36 k-points, further k-points of its own for the field's response): 19 s on 16 vCPUs (AMD EPYC).", "phono3py and FourPhonon, phonon Boltzmann transport with three-phonon scattering and randomly sampled four-phonon processes, after a fit of force constants to given forces (18 atoms, 441 three-phonon q-points): 3.6 min on 16 vCPUs (AMD EPYC).", "Together these used 6.5 vCPU-hours."]}}